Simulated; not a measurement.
{"formula": "K2MnHf2Se6", "space_group": "C2/m", "property": "Bader charges", "method": {"name": "r²SCAN+rVV10, with Bader's analysis of the density", "program": "our DFT code", "known_error": "In our tests on over 100 crystals, our DFT code's and VASP's mean charges of an element differed by 0.01 e in the median, and by about 0.3 e at most, in perchlorates, where our DFT code's match a calculation with all the electrons."}, "notes": ["A Bader charge is not an oxidation state: in a salt it's usually smaller, and in an alloy it also counts how the atoms share the space.", "Our own script averages the atoms' charges, and gives any maximum of the density on a bond between two like atoms of a non-metal or metalloid to those atoms.", "The values leave out spin–orbit coupling.", "The remaining notes are on the crystal's structure and ground state.", "Without a U, the gap in r²SCAN+rVV10 of a compound with moments on an open d shell can be several times too narrow.", "r²SCAN+rVV10 can choose the wrong magnetic order, or give one to a crystal that really has none."], "structure": {"cell": {"a": 6.69, "b": 11.592, "c": 8.006, "beta": 105.79}, "sites": [["K", "4g", 0, 0.1639, 0], ["Mn", "2c", 0, 0, 0.5], ["Hf", "4h", 0, 0.3329, 0.5], ["Se", "4i", 0.2785, 0, 0.3037], ["Se", "8j", 0.2342, 0.1689, 0.6958]], "relaxed_in": "r²SCAN+rVV10", "starting_structure": "a calculated one from the Alexandria database"}, "values": {"mean_charges_e": {"K": 0.81, "Mn": 1.2, "Hf": 2.13, "Se": -1.18}, "mean_basin_volumes_Å3": {"K": 21.7, "Mn": 12.6, "Hf": 13.2, "Se": 35.1}}, "ground_state": {"method": "r²SCAN+rVV10", "program": "our DFT code", "energy_above_hull_meV_per_atom": 0, "magnetic_order": "antiferromagnetic"}, "run_times": {"this_property": ["Our DFT code, r²SCAN+rVV10 single point with Bader charges (22 atoms, 90 k-points, spin-polarised): 3.4 min on 16 vCPUs (Intel Xeon)."]}}